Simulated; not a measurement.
{"formula": "TaCo4Cu", "space_group": "F-43m", "property": "relaxed structure and formation energy", "method": {"name": "r²SCAN", "program": "dft", "known_error": "On magnetic metals in our tests, it missed measured formation enthalpies by 0.08 eV per atom and volumes by 2% on average. Its competing phases and elements may have used any of our builds. Put on one zero, their energies agreed within 0.13 meV per atom in nine of ten, but about one magnetic run in fifty ended in another state."}, "notes": ["A learned potential took the relaxation's first steps, and DFT finished it. No distortion of lower symmetry was looked for, except any that an order of spins or orbitals brings, so the crystal may be unstable against one.", "The values with spin–orbit coupling rest on a further run, with no atom moved and the spins started along c. All the others leave it out.", "The hull is built from a list of measured and predicted phases of these elements, in the same method. Most of those were relaxed by a learned potential and then loosely by DFT, which in a few left the potential's cell as it was.", "In our tests the cohesive energies of 22 transition metals missed by 0.4 eV per atom on average, and a compound carries its elements' errors in proportion.", "The states at the Fermi level are averaged over about 0.1 eV.", "The formation energy is relative to bcc Ta, ferromagnetic fcc Co (lower in r²SCAN than its usual form) and fcc Cu.", "Our list of phases has no other structure of this formula, so none was compared.", "r²SCAN puts the magnetic metals Cr, Fe and Co too low in energy beside many of their compounds, so one that has been made can seem unstable, most of all where that element is among its competing phases. In our tests, the formation energies of CoSb, Co₂P, Zr₂Co, HfCo₂, FeGe, FeSi and Cr₃Si lay about 0.1 to 0.2 eV per atom above measured ones, but those of Pt's alloys with Cr or Fe (CrPt₃, FePt, FePt₃ and Fe₃Pt) lay about as far below.", "r²SCAN can give a metal moments that are too large, or that the real one lacks, and can choose the wrong order."], "values": {"formation_energy_eV_per_atom": 0.002, "energy_above_hull_meV_per_atom": 71, "cohesive_energy_eV_per_atom": 5.12, "band_gap_eV": 0.0, "states_at_fermi_level_per_eV_per_atom": 1.05, "unenhanced_sommerfeld_coefficient_mJ_per_K2_per_mol_of_atoms": 2.49, "density_g_per_cm3": 11.02, "volume_Å3_per_atom": 12.06, "magnetic_order": "ferromagnetic", "kind_of_order_is_decided_in_this_method": true, "net_moment_μB_per_formula_unit": 5.62, "formation_energy_with_spin_orbit_eV_per_atom": 0.001, "band_gap_with_spin_orbit_eV": 0.0, "states_at_fermi_level_with_spin_orbit_per_eV_per_atom": 1.05, "dimensions_of_bonding": 3, "is_polar": false, "nearest_neighbours_Å": {"Co–Co": 2.34, "Co–Cu": 2.74, "Ta–Co": 2.74}, "neighbours": {"Ta": "12 Co at 2.74 Å and 4 Cu at 2.86 Å", "Co": "6 Co at 2.34 Å, 3 Ta at 2.74 Å and 3 Cu at 2.74 Å [icosahedron]", "Cu": "12 Co at 2.74 Å and 4 Ta at 2.86 Å"}, "lowest_mixture_of_other_formulas": [{"formula": "Co", "share_of_atoms": 0.5}, {"formula": "TaCo", "space_group": "Pm-3m", "share_of_atoms": 0.333, "formation_energy_eV_per_atom": -0.207, "structure_is_from": "the Materials Project"}, {"formula": "Cu", "share_of_atoms": 0.167}], "energy_above_that_mixture_meV_per_atom": 71}, "structure": {"cell": {"a": 6.616}, "sites": [["Ta", "4a", 0, 0, 0], ["Co", "16e", 0.6251, 0.6251, 0.6251], ["Cu", "4c", 0.25, 0.25, 0.25]], "relaxed_in": "r²SCAN", "before_relaxation": {"source": "a calculated one from the Alexandria database", "space_group": "F-43m", "cell": {"a": 6.618}, "sites": [["Ta", "4a", 0, 0, 0], ["Co", "16e", 0.6246, 0.6246, 0.6246], ["Cu", "4c", 0.25, 0.25, 0.25]]}}, "run_times": {"relaxation_and_ground_state": ["The learned potential PET-OMat, first guess at the structure, which DFT may not use (6 atoms): 11 s on 4 vCPUs (AMD EPYC).", "r²SCAN single point, 2 runs (6 atoms, spin-polarised): 17 s (5×5×5 k-mesh) and 29 s (432 k-points, light settings) on 4 vCPUs (Intel Xeon).", "r²SCAN relaxation (6 atoms, 8×8×8 k-mesh, spin-polarised, 5 steps): 37 s on 4 vCPUs (Intel Xeon).", "r²SCAN relaxation, 3 runs (spin-polarised): from 16 s (12 atoms, 256 k-points, 6 steps) to 65 s (12 atoms, 256 k-points, 7 steps) on 16 vCPUs (Intel Xeon), summing to 1.7 min.", "r²SCAN single point, 12 runs: from 7 s (6 atoms, 432 k-points, light settings) to 46 s (12 atoms, 256 k-points, spin-polarised, light settings) on 4 vCPUs (Intel Xeon), summing to 5.6 min.", "r²SCAN single point (12 atoms, 864 k-points, spin-polarised): 35 s on 16 vCPUs (Intel Xeon).", "r²SCAN single point with band energies (6 atoms, 12×12×12 k-mesh, bands at 108 k-points, spin-polarised): 68 s on 4 vCPUs (Intel Xeon).", "r²SCAN single point with density of states (6 atoms, 6×6×6 k-mesh, 12×12×12 k-mesh for the density of states, spin-polarised): 30 s on 4 vCPUs (Intel Xeon).", "r²SCAN+SOC single point with density of states (6 atoms, 6×6×6 k-mesh, 12×12×12 k-mesh for the density of states): 13 s on 16 vCPUs (AMD EPYC).", "Together these used 76 vCPU-minutes."]}}